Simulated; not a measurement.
{"formula": "Tl3NpCl6", "space_group": "P2_1/c", "property": "effective masses", "method": {"name": "r²SCAN+rVV10 without spin–orbit coupling or phonons, as the bare bands' conductivity masses, averaged over each edge's carriers at 300 K", "program": "The DFT code and BoltzTraP2 26.3.1"}, "notes": ["A carrier's mass is the harmonic mean over directions.", "The distance to the next band is the least at one k-point, among the states within 0.1 eV of the edge.", "A density-of-states mass is that of one band with both spins which would hold as many carriers.", "Spin–orbit coupling splits a degenerate valence top, and can make the holes' density-of-states mass lighter.", "The moments are held in their order, which a real crystal may have lost at 300 K. Another order, even of nearly the same energy, can halve or double a heavy mass.", "Values are capped at 50 mₑ. A heavier mass is only rough, and the interpolation's noise can make it far too light.", "In reality an actinide's 5f bands are much changed by spin–orbit coupling and by correlation, which are left out, so the figures for any edge that is made of them are only a rough guide.", "Coordinates of k are in the reciprocal axes of the conventional cell.", "The remaining notes are on the crystal's structure and ground state.", "A partly filled 5f shell has several states in r²SCAN, and a calculation can end in one that is up to 0.1 eV per atom above the lowest, with another gap and another ranking of the magnetic orders.", "The ground state's moments on neptunium are the spins alone, without the orbital moments that spin–orbit coupling brings. The real moments on neptunium, and their order, may be quite different, or they may vanish.", "r²SCAN puts the filled 5f levels of neptunium too high and the empty ones too low, so the real gap may be much wider than r²SCAN's, as it was by 1.5 to 2 eV in our tests of three dioxides.", "With spin–orbit coupling a gap in r²SCAN+rVV10 is usually too narrow, so it needn't be nearer the real one than the gap without.", "r²SCAN+rVV10 can choose the wrong magnetic order, or give one to a crystal that really has none."], "caution": "Some of these results are doubtful; see the notes after them.", "structure": {"cell": {"a": 7.164, "b": 8.356, "c": 12.158, "beta": 120.28}, "sites": [["Tl", "2a", 0, 0, 0], ["Tl", "4e", 0.1998, 0.0915, 0.7451], ["Np", "2d", 0.5, 0, 0.5], ["Cl", "4e", 0.1306, 0.1596, 0.4499], ["Cl", "4e", 0.2803, 0.716, 0.424], ["Cl", "4e", 0.4177, 0.0709, 0.2597]], "relaxed_in": "r²SCAN+rVV10", "starting_structure": "a calculated one from the Alexandria database"}, "values": {"electron_mass_mₑ": 21, "electron_masses_by_direction_mₑ": {"along b": 19, "at 13° from the normal to the ab plane": 20, "at 13° from a": 25}, "electron_density_of_states_mass_mₑ": 11, "effective_density_of_conduction_states_at_300_K_per_cm3": 8.6e+20, "conduction_bottom_at": "Γ", "distance_to_the_next_conduction_band_of_its_spin_eV": 0.0, "distance_to_the_conduction_bottom_of_the_other_spin_eV": 0.29, "hole_mass_mₑ": 25, "hole_masses_by_direction_mₑ": {"along b": 16, "along a": 19, "normal to the ab plane": "over 50"}, "hole_density_of_states_mass_mₑ": 9.0, "effective_density_of_valence_states_at_300_K_per_cm3": 6.8e+20, "valence_top_at": "zone-boundary point k = (0, 0.5, 0.5)", "distance_to_the_next_valence_band_of_its_spin_eV": 0.0, "distance_to_the_valence_top_of_the_other_spin_eV": 2.14}, "ground_state": {"method": "r²SCAN+rVV10", "program": "dft", "energy_above_hull_meV_per_atom": 37, "magnetic_order": "ferromagnetic", "kind_of_order_is_decided_in_this_method": false}, "notes_on_the_results": {"notes": ["Holes, whose edge lies at the zone-boundary point k = (0, 0.5, 0.5): 15.9 mₑ along b, 18.7 along a and 490 normal to the ab plane, with a harmonic mean of 25.4. Their density-of-states mass, that of one band with both spins which would hold as many carriers as all their valleys do, is 8.98 mₑ. Two bands of one spin meet at the edge, to within 5 meV. The other spin's edge lies about 2.14 eV lower.", "HSE06 puts the conduction bottom at zone-boundary point k = (0.5, 0.5, 0), so the electrons' masses may differ from these.", "The gap of these bands, 1.81 eV, is well under HSE06's, 3.22, so their edges may be other states than the real ones, or have other shapes.", "The remaining notes are on the crystal's structure and ground state.", "The magnetic order is undecided, since the lowest states are too close to rank with confidence. The spins lie 7.2 Å or more apart and hardly couple, so they would be paramagnetic at all but the lowest temperatures."], "on_the_method": {"known_error": "We have no test on magnets or on bands as narrow as its electrons' and holes', whose masses depend strongly on the functional, and whose real carriers often hop as small polarons."}}, "run_times": {"this_property": ["r²SCAN+rVV10 single point with band energies, 5 runs (20 atoms, 72 k-points, spin-polarised): from 2.8 min (bands at 5 k-points) to 7.6 min (bands at 320 k-points) on 16 vCPUs (Intel Xeon), summing to 27 min.", "BoltzTraP2, band interpolation and Boltzmann transport (20 atoms, 19 bands, 178 irreducible k-points): 5 s on 4 vCPUs (AMD EPYC).", "Together these used 7.3 vCPU-hours."]}}